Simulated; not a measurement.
{"formula": "Na2TlCrCl8", "space_group": "P2/m", "property": "refractive index and optical absorption", "method": {"name": "r²SCAN+U+rVV10 by independent particles, moved to HSE06's gap, without excitons, local fields, phonons or spin–orbit coupling", "program": "dft", "known_error": "We have no test on magnets, and in our tests on 54 other crystals with direct gaps over 1.2 eV, it missed the refractive index measured below the gap by 3% on average."}, "notes": ["In a magnet one shift for all transitions is crude, and those within an ion's own shell, which colour many such crystals, are missing. If p, d or f levels of Tl form a band edge, spin–orbit coupling mixes them, which can brighten a weak or forbidden transition, though not one that parity forbids, and can shrink the spread between polarisations.", "The onsets share the error of HSE06's gap. In our tests on 44 magnetic insulators of 3d metals, HSE06 missed the measured gap, mostly an edge of absorption, by 0.7 eV on average, and was usually too wide.", "The remaining notes are on the crystal's structure and ground state.", "In our tests on five chlorides and bromides, the gap in r²SCAN with a U was up to 1.5 eV too narrow.", "r²SCAN+U+rVV10 can choose the wrong magnetic order, or give one to a crystal that really has none."], "caution": "The crystal's structure or ground state is in some doubt; see the notes after the results.", "structure": {"cell": {"a": 5.998, "b": 7.676, "c": 6.262, "beta": 93.29}, "sites": [["Na", "2i", 0, 0.2649, 0], ["Tl", "1g", 0.5, 0, 0.5], ["Cr", "1h", 0.5, 0.5, 0.5], ["Cl", "2m", 0.2519, 0, 0.1667], ["Cl", "2n", 0.2741, 0.5, 0.186], ["Cl", "4o", 0.2748, 0.2762, 0.6429]], "relaxed_in": "r²SCAN+U+rVV10 (U = 1 eV on Cr)", "starting_structure": "a calculated one from the Alexandria database"}, "values": {"refractive_index_at_long_wavelengths": 1.9, "electronic_permittivity": 3.63, "refractive_index_at_589_nm": 1.99, "refractive_index_at_589_nm_by_polarisation": {"at 37° from a": 1.9, "along b": 2.02, "at 40° from c": 2.04}, "birefringence_at_long_wavelengths": 0.12, "birefringence_at_589_nm": 0.138, "abbe_number": null, "onset_of_direct_absorption_at_1_per_μm_eV": 2.84, "onset_above_band_gap_eV": 0.41, "onset_of_direct_absorption_at_10_per_μm_eV": 3.88, "direct_absorption_at_589_nm_per_μm": 0, "efficiency_of_an_ideal_solar_cell_0.5_μm_thick_by_direct_absorption_percent": 5.8}, "ground_state": {"method": "r²SCAN+U+rVV10", "program": "dft", "energy_above_hull_meV_per_atom": 39, "magnetic_order": "ferromagnetic", "kind_of_order_is_decided_in_this_method": false}, "notes_on_the_results": {"notes": ["Every transition is moved up by 0.81 eV, which makes the least direct gap 2.68 eV, as in HSE06. The band gap in HSE06 is 2.43 eV, and without a phonon or the flip of a spin nothing is absorbed between the two.", "The transition across r²SCAN+U+rVV10's least direct gap, at Γ, is weak: its Kane energy 2|p|²/m is 0.24 eV, as a mean over polarisations. The first transition at that point whose mean Kane energy is 1 eV or more lies 0.31 eV higher.", "Some polarisation reaches 1 per μm at 2.76 eV, and at 2.97 eV all of them do, a spread of 0.20 eV. The first polarisation lies at 39° from c and the last along b, 90° apart.", "Up to 10 eV, the mean ε₂, smoothed by 0.1 eV, has peaks of 2.1 at 4.2 eV, 3.9 at 5.9 eV and 3.2 at 9.5 eV.", "The mean index rises by 0.0806 from 656 to 486 nm, for an Abbe number of 12.2, which doesn't count, since the crystal absorbs at or near those wavelengths.", "Sunlight (AM1.5G) offers 7.1 mA/cm² above the band gap of 2.43 eV, of which a film 500 nm thick on a mirror, with no reflection at its front, absorbs 3.0 by direct transitions. With only the radiative loss of a perfect absorber with that gap, a film's efficiency would be 5.8%.", "The remaining notes are on the crystal's structure and ground state.", "The magnetic order is undecided, since the lowest states are too close to rank with confidence.", "The gap depends on the order: in r²SCAN+U+rVV10 and on the same k-points, another state, with opposed spins and no net moment, has a gap that is 0.21 eV wider."]}, "run_times": {"this_property": ["HSE06 single point with band energies (12 atoms, 36 k-points, bands at 10 k-points, spin-polarised): 36 s on 16 vCPUs (Intel Xeon).", "r²SCAN+U+rVV10 single point with independent-particle optics (12 atoms, 144 k-points, 72-point k-mesh for the optics, 111 bands, k·p interpolation between the k-points, spin-polarised): 74 s on 16 vCPUs (Intel Xeon).", "r²SCAN+U+rVV10 single point with independent-particle optics (12 atoms, 144 k-points, 1 k-point for the optics, 26 empty bands, spin-polarised): 23 s on 16 vCPUs (AMD EPYC).", "Together these used 35 vCPU-minutes."]}}